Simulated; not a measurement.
{"formula": "Ca5Ge3O11", "space_group": "P-1", "property": "point defect", "of": {"defect": "O vacancy", "site": ["O", "2i", 0.2924, 0.9941, 0.1025]}, "method": {"name": "HSE06 supercell at one k-point, with the atoms held where r²SCAN left them after a search in PBEsol, and corrected for its size", "program": "VASP 6.6.1, with our DFT code for the band gap and the permittivities, and pydefect 0.10.1 for the correction", "known_error": "Seven anion vacancies' levels were 0.5 eV from measured ones on average."}, "notes": ["Only the nearest neighbours are listed, so longer bonds may be left out.", "The remaining notes are on the crystal's structure and ground state.", "The gap in r²SCAN is typically 20 to 30% too narrow, by our tests."], "caution": "Some of these results are doubtful; see the notes after them.", "values": {"host_band_gap_eV": 5.19, "stable_charges": [2, 0], "further_charges_may_be_stable": true, "transition_levels": [{"charges": "+2/0", "above_valence_band_eV": 3.02, "below_conduction_band_eV": 2.17}]}, "structure": {"cell": {"a": 6.96, "b": 6.981, "c": 11.019, "alpha": 85.45, "beta": 84.47, "gamma": 77.53}, "sites": [["Ca", "2i", 0.0032, 0.0325, 0.2431], ["Ca", "2i", 0.0747, 0.4506, 0.7536], ["Ca", "2i", 0.2887, 0.7009, 0.0044], ["Ca", "2i", 0.318, 0.6743, 0.4931], ["Ca", "2i", 0.4596, 0.0947, 0.7681], ["Ge", "2i", 0.1939, 0.1828, 0.4636], ["Ge", "2i", 0.2059, 0.2142, 0.0159], ["Ge", "2i", 0.4542, 0.4263, 0.2675], ["O", "2i", 0.0107, 0.6859, 0.8946], ["O", "2i", 0.0251, 0.7118, 0.6051], ["O", "2i", 0.1319, 0.1533, 0.8766], ["O", "2i", 0.1645, 0.1579, 0.621], ["O", "2i", 0.248, 0.5779, 0.2117], ["O", "2i", 0.2834, 0.9664, 0.3873], ["O", "2i", 0.2924, 0.9941, 0.1025], ["O", "2i", 0.3658, 0.3414, 0.4237], ["O", "2i", 0.3742, 0.3612, 0.9633], ["O", "2i", 0.3991, 0.7788, 0.7956], ["O", "2i", 0.4085, 0.4274, 0.6696]], "relaxed_in": "r²SCAN", "starting_structure": "a measured one from the Crystallography Open Database"}, "ground_state": {"method": "r²SCAN", "program": "our DFT code", "energy_above_hull_meV_per_atom": 10, "magnetic_order": "none"}, "notes_on_the_results": {"notes": ["Charges from +2 to 0 were calculated, in a supercell of 114 atoms whose images lie 10.9 Å apart. There, at one mean-value k-point, away from Γ, VASP relaxed eight defect structures with PBEsol, and then, with r²SCAN, the best at each charge that the defect held. A relaxation stops, often at its first step in the second functional, once it is predicted to gain under 4 meV more in the first or 8 meV in the second, and that gain is counted. One that runs out of steps may have up to 50 meV left. The size correction (after Kumagai and Oba) uses a static permittivity of 8.8 to 12.8 by axis. Of three sites it is on the one that is lowest at a charge of +2, by 1.74 and 2.28 eV in PBEsol. Its other charges were started only there, and on another site its levels may differ. Of the eleven sites that O has, only three were calculated.", "VASP then ran HSE06 on three of the defect's structures and on the perfect cell, with the atoms held. Those are the states that were stable in r²SCAN or might become so, and the hybrid hasn't tested any other charge. The valence-band top is the perfect cell's highest level, moved by r²SCAN's step from its k-point to the true top, and the gap of 5.2 eV is HSE06's by our DFT code.", "As the Fermi level rises through the gap, the defect's charge goes from +2 to 0. (+2/0) lies 3.02 eV above the valence-band top and 2.17 eV below the conduction-band bottom. It takes more than one electron at once (negative U), and there the charge +1 lies 0.42 eV higher. No negative state was found to be stable in the gap.", "Counting from the valence-band top, the study from r²SCAN's energies, in the same gap, has (+2/0) at 2.89 eV.", "At a charge of +2, one Ge atom nearby moves 1.0 Å away from the site, and then has 4 O at 1.74 to 1.90 Å. At a charge of 0, its nearest Ge (at first 1.76 Å away) moves about 0.25 Å inwards.", "No run was made at a negative charge, since the search stops where PBEsol shows no level of the defect's own for more electrons, so such a state isn't ruled out.", "HSE06 often makes so wide a gap too narrow, by a few tenths of an eV or, in the widest, by over 2 eV, so levels may lie further from one edge or both than is given, and one just inside the true gap may be missed."]}, "run_times": {"this_property": ["Our DFT code, r²SCAN single point (38 atoms, 18 k-points): 9 s on 16 vCPUs (AMD EPYC).", "Our DFT code, HSE06 single point with band energies (38 atoms, 12 k-points, bands at 2 k-points): 4.3 min on 16 vCPUs (AMD EPYC).", "Our DFT code, r²SCAN single point with band energies (38 atoms, 48 k-points, bands at 4 k-points): 20 s on 16 vCPUs (AMD EPYC).", "Our DFT code, r²SCAN DFPT Γ-point phonons, permittivity and Born charges with their ground state (38 atoms, 18 k-points, further k-points of its own for the field's response): 2.5 min on 16 vCPUs (AMD EPYC).", "pydefect, finite-size charge corrections, 10 runs: 2 to 4 s each on 4 vCPUs (Intel Xeon), summing to 28 s.", "Its runs, timed or not, include those on the perfect crystal, and the semilocal search for the defect's structures."]}}